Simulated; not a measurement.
{"formula": "La2YbS4", "space_group": "I-42d", "property": "band gap", "method": {"name": "HSE06, without phonons or spin–orbit coupling, but for the values that name the coupling", "program": "dft", "known_error": "In our tests on two compounds of divalent ytterbium, HSE06's gap without spin–orbit coupling was 0.3 and 0.85 eV narrower than the measured one."}, "notes": ["The change that spin–orbit coupling makes to the gap is from HSE06 made self-consistent with it.", "HSE06 puts ytterbium's filled 4f levels too high, so a gap that starts from them is too narrow, and far too narrow with the coupling.", "Coordinates of k are in the reciprocal axes of the conventional cell.", "The remaining notes are on the crystal's structure and ground state.", "r²SCAN binds trivalent Yb too weakly, by about 0.6 eV for each Yb atom beyond its usual error, and divalent YbCl₂ by 0.4, in our tests against measurement.", "r²SCAN puts ytterbium's filled 4f states too high, so the real gap may be much wider than r²SCAN's.", "The ground state's two gaps alone don't show whether spin–orbit coupling has inverted the bands."], "values": {"band_gap_eV": 1.73, "gap_type": "direct", "valence_top_at": "Γ", "conduction_bottom_at": "Γ", "least_direct_gap_eV": 1.73, "band_gap_with_spin_orbit_eV": 1.2, "least_direct_gap_with_spin_orbit_eV": 1.2}, "structure": {"cell": {"a": 8.638, "c": 8.705}, "sites": [["La", "8d", 0.3709, 0.25, 0.125], ["Yb", "4a", 0, 0, 0], ["S", "16e", 0.0717, 0.1819, 0.3009]], "relaxed_in": "r²SCAN", "starting_structure": "a calculated one from the Alexandria database"}, "ground_state": {"method": "r²SCAN", "program": "dft", "energy_above_hull_meV_per_atom": 15, "band_gap_eV": 0.41, "band_gap_with_spin_orbit_eV": 0.12, "magnetic_order": "none"}, "notes_on_the_results": {"notes": ["The valence bands are as high at the zone-boundary point k = (0, 0, 1), to within 0.01 eV."]}, "run_times": {"this_property": ["HSE06 single point with band energies, 3 runs (14 atoms): from 71 s (3×3×3 k-mesh, bands at 5 k-points) to 4.8 min (75 k-points, bands at 5 k-points) on 16 vCPUs, summing to 7.9 min.", "HSE06+SOC single point with band energies (14 atoms, 32 k-points, bands at 1 k-point): 12 min on 32 vCPUs (Intel Xeon).", "Together these used 8.6 vCPU-hours."]}}